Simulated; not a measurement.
{"formula": "SiP2", "space_group": "Pa-3", "property": "dilute substitutional solute", "of": {"solute": "Ba"}, "method": {"name": "r²SCAN supercell, relaxed in a fixed cell and corrected for its strain", "program": "dft", "known_error": "In pure non-magnetic metals, plain r²SCAN missed 22 measured heats of solution by 0.13 eV on average and up to 0.5, 32 changes of volume by 0.6 Å³ and up to 3.8, with transition metals' the worst, and 18 bindings with a vacancy by 0.07 eV and up to 0.2, and all three heats at saturation were 0.3 to 0.7 eV too high; no compound was checked."}, "notes": ["One atom of Ba took the place of one of P or Si in a supercell of 48 atoms that repeats every 9.9 Å, and the atoms were relaxed in the fixed cell. Each of two unlike sites was calculated.", "The remaining notes are on the crystal's structure and ground state.", "A real form can lie above another if it is made at high pressure or temperature. DFT can also misrank two forms, as r²SCAN puts rutile above anatase, and hcp Co above bcc."], "caution": "The crystal's structure or ground state is in some doubt; see the notes after the results.", "values": {"heat_of_solution_from_its_element_eV": null, "heat_of_solution_at_saturation_eV": null, "change_of_volume_Å3_per_solute_atom": null, "strongest_binding_with_a_neighbouring_vacancy_that_is_not_rare_at_that_chemical_potential_eV": null}, "structure": {"cell": {"a": 5.725}, "sites": [["Si", "4a", 0, 0, 0], ["P", "8c", 0.3914, 0.3914, 0.3914]], "relaxed_in": "r²SCAN", "starting_structure": "a measured one from the Crystallography Open Database"}, "ground_state": {"method": "r²SCAN", "program": "dft", "energy_above_hull_meV_per_atom": 14, "magnetic_order": "none"}, "notes_on_the_results": {"notes": ["With the Ba on P, a check fails. It seems to shift the Fermi level of so small a supercell, which can make its energy far too high. With the Ba on Si, a check fails. One P lies 5.6 Å away, about as far as the supercell reaches, yet its bond to one Si, which is 4.0 Å from the defect, goes from 2.41 to 3.08 Å. So the distortion may be that of the defect and its copies together, and a lone one's may differ. With a lone vacancy of Si, a check fails. It seems to shift the Fermi level of so small a supercell, which can make its energy far too high. So the numbers below are only as calculated, and none counts as a value.", "Its heat of solution on P is 2.37 eV, counted from bcc Ba (space group Im-3m). That is for the growth of the host that favours the solute most, with a chemical potential, counted from the element at 0 K, of −0.07 eV for P, in equilibrium with solid SiP from the Materials Project. The heat would be 2.51 eV on Si, in the growth that favours each. So those differences needn't be site preferences. The Ba prefers the site of P to that of Si by 0.28 eV where the host is grown poorest in P, and the site of P to that of Si by 0.07 eV where it is poorest in Si. At saturation the heat on P is 6.11 eV, with chemical potentials, counted from the elements at 0 K, of −3.68 eV for Ba and −0.01 eV for P, in equilibrium with solid BaSi₇P₁₀ from OQMD and solid BaP₁₀ from the Materials Project. That heat depends on how stable solid BaSi₇P₁₀ really is, for which only a predicted structure was used. The higher the heat at saturation, the less dissolves.", "With the Ba on P, relaxing moves the nearest atoms: 1 P by 0.34 Å outwards; 3 Si by 0.47 Å outwards. The Ba ends 0.33 Å off the site, and as nearest neighbours has 10 P at 2.82 to 3.37 Å and 3 Si at 2.83 Å. By the cell's stress and the host's bulk modulus, each atom of Ba would swell the crystal by 22.5 Å³, or 144% of a mean atom's volume. For the fixed cell's strain, 0.17 eV has been taken off its energy there. For a large misfit, larger cells changed the heats by up to 0.2 eV in our three tests, and may change them by more. This state has no moments, and no run started with one on the solute.", "Its binding energy with a vacancy of P at 2.15 Å is 1.99 eV, so they attract. There the Ba, which is on P, moves 0.82 Å towards the empty site, which is 38% of the way. With other neighbours it is 3.98 eV for Si at 2.41 Å. Each is counted from the solute and the vacancy in cells of their own, with every cell corrected for its strain. With the vacancy of Si at 2.41 Å, the Ba has gone 35% of the way to that site, and the pair might part more easily by leaving it there. A lone vacancy takes 1.62 eV on P and 2.92 eV on Si, in the growth for which the heat of solution is given. A kind that takes over 0.3 eV more than the cheapest is rare, and its binding doesn't count.", "A vacancy of Si at 2.41 Å gains 3.98 eV beside the Ba, and alone takes only 2.92 eV in the growth for which the heat of solution is given. So by these energies, which have failed a check, the Ba would make its own vacancy, and dissolve more cheaply than the heat of solution says, which is for the lone atom.", "No site between the atoms was calculated. Each cell was relaxed again after the Ba, or a lone vacancy's neighbour, had been pushed 0.3 Å off its place, so that no symmetry could hold it. That lowered the cell's energy by 0.85 eV for the lone Ba on Si, and the results above are for that form. A lower form may still have been missed. Zero-point motion and the entropy of vibrations are left out.", "The remaining notes are on the crystal's structure and ground state.", "The crystal lies 14 meV per atom above another structure of this formula, one from the Materials Project in space group Pbam, whose strongest bonds, judged by their lengths, form layers."]}, "run_times": {"this_property": ["Choice of a supercell: 2 s on 16 vCPUs (Intel Xeon).", "r²SCAN single point, 3 runs (12 atoms, 864 k-points): 12 to 13 s each on 4 vCPUs (AMD EPYC), summing to 37 s.", "r²SCAN single point, 7 runs (6×6×6 k-mesh): from 23 s to 89 s (both of those: 47 atoms) on 16 vCPUs (AMD EPYC), summing to 5.6 min.", "r²SCAN relaxation in a fixed cell, 19 runs (3×3×3 k-mesh): from 7 s (48 atoms, 4 steps) to 48 s (48 atoms, 12 steps) on 16 vCPUs, summing to 6.8 min.", "Together these used 3.4 vCPU-hours.", "Its runs, timed or not, include those on the perfect crystal, but not any shared ones behind its elements' energies and its competing phases."]}}